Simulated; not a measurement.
{"title": "First ligand exchange, on β-Si₃N₄(0001) with 6.0 NH₂ and 6.0 NH per nm²: SiMe₃(NC₄H₈) binds at N–H and loses NC₄H₈ as pyrrolidine", "sort": "first ligand exchange", "process": "Steps of this sort occur in an inhibitor's adsorption for area-selective deposition. These molecules and this surface are one of many combinations that were calculated for comparison, and need not be a working process.", "equation": "N–H* + SiMe₃(NC₄H₈) → N–SiMe₃* + pyrrolidine", "notation": "A star marks what is bound to the surface. Me is methyl and NC₄H₈ is pyrrolidino.", "surface": "β-Si₃N₄(0001) with 6.0 NH₂ and 6.0 NH per nm²", "molecules": ["SiMe₃(NC₄H₈), trimethyl(pyrrolidino)silane", "pyrrolidine"], "series": [{"series": "on several surfaces: SiMe₃(NC₄H₈) binds at X–H and loses NC₄H₈ as pyrrolidine", "what_changes": "the surface", "here": "β-Si₃N₄(0001) with 6.0 NH₂ and 6.0 NH per nm²"}, {"series": "on β-Si₃N₄(0001) with 6.0 NH₂ and 6.0 NH per nm²: SiMe₃L binds at N–H and loses L as HL", "what_changes": "the ligand L", "here": "NC₄H₈"}], "method": {"slab": "The slab was cut from the bulk crystal, with five atomic planes. Its lowest layers are held at the bulk's places, and their cut bonds are capped with H. Its top was annealed with the learned potential PET-MAD-S 1.6, and r²SCAN+rVV10 then chose among several forms. The cell has r²SCAN+rVV10's own lattice constants. The crystal's own narrow channels run straight through the slab, to its held back. For this record DFT relaxed all but the 60 held atoms of the slab's 159 (Si₄₅N₆₉H₄₅), in a periodic cell of 13.16 by 13.16 Å at 120° (1.50 nm²) that is 27.5 Å high.", "dft": "Plane-wave PAW DFT in our DFT code, with a cutoff of 510 eV (around which the plane waves fade out), the Γ point alone, Gaussian smearing of 0.01 eV and a dipole correction. Each gas is one molecule in a box, at the same cutoff. Structures were converged on r²SCAN+rVV10's own forces, to 0.03 eV/Å unless a doubt says otherwise, by our optimiser, in which a learned potential only chooses the next point. Each energy is then a single point with a search for lower electronic states, magnetic ones included. The values in HSE06-D3(BJ), rev-vdW-DF2, RPBE and ωB97M-V are such single points on r²SCAN+rVV10's structures, and not those methods' own minima or saddles. RPBE has no dispersion term, so can put a state that dispersion binds, as it does a large adsorbed molecule, far too high.", "search": "Paths were searched with the potential PET-MAD (PET-MAD-S 1.6, learned from r²SCAN without spin), with D3(BJ) added. From 4 choices of reacting atoms it relaxed 220 poses with the bonds half made, tried to climb from 32 of them to saddles, and drove the bonds from 20 other starts, and found 37 paths, repeats included. The choices were of these sorts: at an NH₂ bonded to one Si, with that group's own hydrogen; at an NH bonded to two Si, with that group's own hydrogen; at an NH₂ bonded to one Si, whose proton is passed on by an NH bonded to two Si; at an NH bonded to two Si, whose proton is passed on by an NH₂ bonded to one Si. A second learned potential made 167 further searches for saddles and relaxed 200 poses of the adsorbed gas. 4 of the lowest paths were then tried in DFT. The record gives one that runs downhill from the gas if there is one, and otherwise the lowest, preferring those without side reactions. Each saddle has a negative curvature in DFT, and was followed down on both sides. A lower path, or another reaction altogether, may exist. Any barrier between the gas and the path's start wasn't searched for in DFT.", "clusters": "A value “on a cluster” is the slab's in ωB97M-V, plus the named method's less ωB97M-V's on C7H22N2Si2, which is cut from each structure around the reacting atoms, with H on its 3 cut bonds. A gas is its own cluster. Those runs are our DFT code's, all-electron and scalar-relativistic, with the functionals in x2c-TZVPPall with added diffuse functions, and with no counterpoise correction. CCSD(T) is on restricted Hartree–Fock orbitals, with a frozen core and frozen natural orbitals, in x2c-TZVPPall, and MP2 adds the step to x2c-QZVPPall with diffuse functions, without extrapolating. Whatever the cluster leaves out, such as most of a molecule's binding by dispersion, stays the hybrid's. As a test of the cut, the change from r²SCAN+rVV10 to ωB97M-V in the barrier differs by 0.02 eV between cluster and slab, or 1% of that value.", "zero_point_terms": "They are harmonic, from the vibrations of 11 atoms at and around the reacting bonds, with all the others held. Each is for r²SCAN+rVV10's own states, and needn't suit a method whose value is between others. None is given for a value whose free molecule isn't wholly among those atoms.", "warnings": "The optimiser's points go through the program's interface for dynamics, which can warn of a trajectory's energy whenever the search jumps to an unrelated structure. A real change of electronic state at a given structure shows against its single point, and is then listed as a doubt."}, "known_errors": ["This sort of step missed our check against measurements. Against 4 measured apparent activation energies, of silanes with silica's OH and of water with Al–CH₃, with zero-point terms added, r²SCAN+rVV10 was off by 0.27 eV on average (31% of their mean size), and too low in 2. On the same structures the error was 0.26 eV (30%) in HSE06-D3(BJ), 0.28 eV (33%) in rev-vdW-DF2, 0.48 eV (56%) in RPBE. Of 5 differences over 0.3 eV between those cases, r²SCAN+rVV10 had the right sign in 3, and was off by 0.45 eV (55%) on average. One reference was measured in supercritical CO₂, and one is our slope through two measured rates. No barrier of a metal precursor, or on a nitride, was checked. As a rough test of energies, one molecule's ligand exchanges in r²SCAN+rVV10 released this share of a whole cycle's measured heat, which includes the film's condensation: 72% for Al₂O₃.", "In 97 random steps of this kind, searched with one potential, a second search with twice the tries found a path more than 0.1 eV lower, or one with no barrier, in 16, where barriers averaged 0.9 eV. Three slower ones hadn't ended, and neither search can find a mechanism that wasn't among its routes.", "On our structures, mostly of non-metals, VASP's single points repeated 133 of r²SCAN+rVV10's barriers to 0.008 eV on average (1% of their mean size), and 159 reaction energies to 0.012 eV (1%). A finer k-mesh moved such values by under 0.01 eV on average (under 1%), and by 0.17 eV at most.", "Energies are electronic ones, extrapolated to no smearing, with no zero-point, thermal or entropy terms and no spin–orbit coupling. They hold for this slab and coverage, and the slab's size wasn't varied for this case."], "reacting_bonds": {"site_and_mechanism": "at an NH₂ bonded to one Si, with that group's own hydrogen", "bonds_to_form": ["H137–N176", "Si160–N134"], "bonds_to_break": ["N134–H137"], "bonds_free_to_break_or_stay": ["Si160–N176"]}, "outcome": "Two saddles were found on the path.", "values": [{"quantity": "barrier", "definition": "The energy of saddle 1 less that of the path's start. It's the path's largest rise from a minimum to a later saddle. In RPBE, another of the path's saddles or minima gives a larger value, which is the one given.", "eV": {"r²SCAN+rVV10": 1.65, "CCSD(T) on a cluster": 1.69, "HSE06-D3(BJ)": 1.63, "rev-vdW-DF2": 1.59, "RPBE": 2.21, "ωB97M-V": 1.71}, "agreement": "The slab's 4 methods with dispersion span 0.12 eV, or 7% of r²SCAN+rVV10's value.", "zero_point_term_to_add_eV": {"r²SCAN+rVV10": -0.03}}, {"quantity": "saddle's energy from the gas", "definition": "The energy of saddle 1 less that of the reactants apart. It's negative where the saddle lies below the gas's level. In RPBE, another of the path's saddles or minima gives a larger value, which is the one given.", "eV": {"r²SCAN+rVV10": 1.0, "CCSD(T) on a cluster": 1.0, "HSE06-D3(BJ)": 0.92, "rev-vdW-DF2": 1.03, "RPBE": 2.58, "ωB97M-V": 1.01}, "agreement": "The slab's 4 methods with dispersion agree on the sign, and span 0.11 eV, or 11% of r²SCAN+rVV10's value. RPBE, without dispersion, has the same sign as r²SCAN+rVV10."}, {"quantity": "reverse barrier", "definition": "The energy of saddle 1 less that of the path's end. It's the largest such rise on the way back from the path's end. In RPBE, another of the path's saddles or minima gives a larger value, which is the one given.", "eV": {"r²SCAN+rVV10": 1.7, "CCSD(T) on a cluster": 1.78, "HSE06-D3(BJ)": 1.78, "rev-vdW-DF2": 1.63, "RPBE": 2.13, "ωB97M-V": 1.76}, "agreement": "The slab's 4 methods with dispersion span 0.15 eV, or 9% of r²SCAN+rVV10's value.", "zero_point_term_to_add_eV": {"r²SCAN+rVV10": -0.07}}, {"quantity": "largest rise", "definition": "Each method's own largest rise from one state to a later one, between the reactants and the products, among the states that it calculated. In r²SCAN+rVV10 it's from the path's start to saddle 1.", "eV": {"r²SCAN+rVV10": 1.65, "CCSD(T) on a cluster": 1.69, "HSE06-D3(BJ)": 1.63, "rev-vdW-DF2": 1.59, "RPBE": 2.58, "ωB97M-V": 1.71}, "agreement": "The slab's 4 methods with dispersion span 0.12 eV, or 7% of r²SCAN+rVV10's value.", "zero_point_term_to_add_eV": {"r²SCAN+rVV10": -0.03}}, {"quantity": "adsorption energy", "definition": "The energy of the path's start less that of the reactants apart. It's negative where the gas binds, before it reacts. Only places near the reacting sites were searched.", "eV": {"r²SCAN+rVV10": -0.65, "CCSD(T) on a cluster": -0.69, "HSE06-D3(BJ)": -0.71, "rev-vdW-DF2": -0.56, "RPBE": 0.37, "ωB97M-V": -0.7}, "agreement": "The slab's 4 methods with dispersion agree on the sign, and span 0.15 eV, or 23% of r²SCAN+rVV10's value. RPBE, without dispersion, has the opposite sign to r²SCAN+rVV10."}, {"quantity": "reaction energy", "definition": "The energy of the products apart less that of the reactants apart. It's negative where the step releases energy. The surface after was relaxed from this path's end, and may not be in its lowest form.", "eV": {"r²SCAN+rVV10": -0.3, "CCSD(T) on a cluster": -0.33, "HSE06-D3(BJ)": -0.44, "rev-vdW-DF2": -0.24, "RPBE": 0.19, "ωB97M-V": -0.32}, "agreement": "The slab's 4 methods with dispersion agree on the sign, and span 0.20 eV, or 67% of r²SCAN+rVV10's value. RPBE, without dispersion, has the opposite sign to r²SCAN+rVV10."}, {"quantity": "reaction energy before anything leaves", "definition": "The energy of the path's end less that of the reactants apart.", "eV": {"r²SCAN+rVV10": -0.71, "CCSD(T) on a cluster": -0.78, "HSE06-D3(BJ)": -0.86, "rev-vdW-DF2": -0.59, "RPBE": 0.45, "ωB97M-V": -0.76}, "agreement": "The slab's 4 methods with dispersion agree on the sign, and span 0.27 eV, or 38% of r²SCAN+rVV10's value. RPBE, without dispersion, has the opposite sign to r²SCAN+rVV10."}, {"quantity": "desorption energy of what leaves", "definition": "The energy of the products apart less that of the path's end. It includes the surface's relaxation afterwards, and no barrier to it was searched for.", "eV": {"r²SCAN+rVV10": 0.41, "CCSD(T) on a cluster": 0.44, "HSE06-D3(BJ)": 0.42, "rev-vdW-DF2": 0.35, "RPBE": -0.26, "ωB97M-V": 0.44}, "agreement": "The slab's 4 methods with dispersion agree on the sign, and span 0.09 eV, or 22% of r²SCAN+rVV10's value. RPBE, without dispersion, has the opposite sign to r²SCAN+rVV10."}], "notes": ["A separate search over sites and conformers found no product of this equation alone that lies more than 0.05 eV below this path's.", "No rate is given, since the barrier or the vibrations that were calculated don't support one."], "states": {"about": "All of these are r²SCAN+rVV10's, unless a key names another method. An atom's number is its place in the cell, and a bonded neighbour is any atom within about 1.3 times the sum of the covalent radii, which at a saddle can be a mere contact. Energies count from the surface before the step, with any arriving gas far away. An imaginary wavenumber is from DFT's curvature along a direction that the optimiser's model gave, so its size is a lower limit. Stiff vibrations are the harmonic ones above 1300 cm⁻¹, of the atoms around the reacting bonds alone. A slab's gap and edges are those of the whole thin slab at its k-points, surface states and underside included, so they aren't the material's own. Where a molecule has no bound empty level, its LUMO is a state of its box. The dipole is the whole cell's, and is positive where its positive end is on top.", "in_order": [{"state": "the surface before the step", "is": "a minimum", "lengths_Å": {"N134–H137": 1.01}, "stiff_vibrations_per_cm": [1536, 3524, 3625], "bonded_neighbours_Å": {"N134": "H140 1.01, H137 1.01, Si86 1.73", "H137": "N134 1.01"}, "bader_charges_e": {"N134": -1.57, "H137": 0.36}, "gap_eV": {"r²SCAN+rVV10": 3.73, "HSE06-D3(BJ)": 4.21}, "band_edges_from_the_vacuum_eV": {"r²SCAN+rVV10": {"highest_filled": -4.25, "lowest_empty": -0.52}, "HSE06-D3(BJ)": {"highest_filled": -4.84, "lowest_empty": -0.63}}, "dipole_e_Å": 0.76}, {"state": "the arriving gas", "is": "a molecule of SiC₇H₁₇N", "lengths_Å": {"Si160–N176": 1.73}, "bonded_neighbours_Å": {"Si160": "N176 1.73, C165 1.87, C161 1.87, C169 1.88", "N176": "C175 1.46, C177 1.46, Si160 1.73"}, "bader_charges_e": {"Si160": 3.02, "N176": -1.5}, "homo_lumo_gap_eV": {"r²SCAN+rVV10": 4.8, "HSE06-D3(BJ)": 5.15}}, {"state": "the path's start", "is": "a minimum", "energy_eV": -0.65, "lengths_Å": {"H137–N176": 2.33, "Si160–N134": 3.86, "N134–H137": 1.01, "Si160–N176": 1.72}, "stiff_vibrations_per_cm": [1527, 3515, 3604], "bonded_neighbours_Å": {"N134": "H140 1.01, H137 1.01, Si86 1.72", "H137": "N134 1.01", "Si160": "N176 1.72, C169 1.87, C165 1.87, C161 1.88", "N176": "C177 1.46, C175 1.47, Si160 1.72"}, "bader_charges_e": {"N134": -1.6, "H137": 0.39, "Si160": 3.02, "N176": -1.52, "sum over the atoms from the gas": -0.01}, "gap_eV": {"r²SCAN+rVV10": 3.63, "HSE06-D3(BJ)": 4.08}, "dipole_e_Å": 0.73}, {"state": "saddle 1", "is": "a saddle", "energy_eV": 1.0, "lengths_Å": {"H137–N176": 1.08, "Si160–N134": 2.35, "N134–H137": 1.67, "Si160–N176": 1.88}, "angles_deg": {"N134–H137–N176": 132, "Si160–N176–H137": 91, "H137–N134–Si160": 63, "N176–Si160–N134": 72}, "imaginary_wavenumber_per_cm": 134, "stiff_vibrations_per_cm": [1559, 2550, 3439], "bonded_neighbours_Å": {"N134": "H140 1.02, Si86 1.71, Si160 2.35", "H137": "N176 1.08", "Si160": "C165 1.86, C169 1.87, C161 1.93, N176 1.88, N134 2.35", "N176": "H137 1.08, C175 1.49, C177 1.50, Si160 1.88"}, "bader_charges_e": {"N134": -1.82, "H137": 0.49, "Si160": 2.95, "N176": -1.35}, "gap_eV": {"r²SCAN+rVV10": 3.51, "HSE06-D3(BJ)": 3.95}, "dipole_e_Å": 0.88}, {"state": "intermediate 1", "is": "a minimum", "energy_eV": 0.84, "lengths_Å": {"H137–N176": 1.02, "Si160–N134": 1.93, "N134–H137": 2.19, "Si160–N176": 1.99}}, {"state": "saddle 2", "is": "a saddle", "energy_eV": 0.9, "lengths_Å": {"H137–N176": 1.02, "Si160–N134": 1.86, "N134–H137": 2.35, "Si160–N176": 2.19}, "angles_deg": {"N134–H137–N176": 97, "Si160–N176–H137": 104, "H137–N134–Si160": 76, "N176–Si160–N134": 82}, "imaginary_wavenumber_per_cm": 68, "stiff_vibrations_per_cm": [1469, 3360, 3484], "bonded_neighbours_Å": {"N134": "H140 1.02, Si86 1.73, Si160 1.86", "H137": "N176 1.02", "Si160": "N134 1.86, N176 2.19, C165 1.88, C169 1.93, C161 1.96", "N176": "H137 1.02, C175 1.48, C177 1.49, Si160 2.19"}, "bader_charges_e": {"N134": -1.97, "H137": 0.39, "Si160": 2.97, "N176": -1.12}, "gap_eV": {"r²SCAN+rVV10": 3.78, "HSE06-D3(BJ)": 4.28}, "dipole_e_Å": 0.55}, {"state": "the path's end", "is": "a minimum", "energy_eV": -0.71, "lengths_Å": {"H137–N176": 1.02, "Si160–N134": 1.72, "N134–H137": 4.95, "Si160–N176": 4.87}, "stiff_vibrations_per_cm": [1453, 3278, 3445], "bonded_neighbours_Å": {"N134": "H140 1.03, Si86 1.72, Si160 1.72", "H137": "N176 1.02", "Si160": "N134 1.72, C161 1.87, C165 1.87, C169 1.88", "N176": "H137 1.02, C175 1.46, C177 1.47"}, "bader_charges_e": {"N134": -2.06, "H137": 0.34, "Si160": 3.02, "N176": -1.01}, "gap_eV": {"r²SCAN+rVV10": 3.82, "HSE06-D3(BJ)": 4.36}, "dipole_e_Å": 0.58}, {"state": "the surface after the step", "is": "a minimum", "lengths_Å": {"Si160–N134": 1.72}, "stiff_vibrations_per_cm": [3251], "bonded_neighbours_Å": {"N134": "H140 1.03, Si86 1.72, Si160 1.72", "Si160": "N134 1.72, C165 1.87, C161 1.87, C169 1.88"}, "bader_charges_e": {"N134": -2.06, "Si160": 3.03}, "gap_eV": {"r²SCAN+rVV10": 3.79, "HSE06-D3(BJ)": 4.29}, "band_edges_from_the_vacuum_eV": {"r²SCAN+rVV10": {"highest_filled": -4.43, "lowest_empty": -0.64}, "HSE06-D3(BJ)": {"highest_filled": -5.02, "lowest_empty": -0.73}}, "dipole_e_Å": 0.61}, {"state": "the leaving gas", "is": "a molecule of C₄H₉N", "lengths_Å": {"H137–N176": 1.02}, "stiff_vibrations_per_cm": [1447, 3473], "bonded_neighbours_Å": {"H137": "N176 1.02", "N176": "H137 1.02, C175 1.47, C177 1.47"}, "bader_charges_e": {"H137": 0.33, "N176": -1.0}, "homo_lumo_gap_eV": {"r²SCAN+rVV10": 5.29, "HSE06-D3(BJ)": 5.73}}]}, "structures": {"about": "Positions in Å of the reacting groups and the atoms that hold them, with the vacuum along +z. The slab is periodic in its plane, so two bonded atoms may be printed a cell apart. The minima and saddles are r²SCAN+rVV10's.", "the path's start": "Si86 1.54 9.81 13.02; N134 2.10 8.94 14.39; H137 2.06 9.37 15.30; H140 1.82 7.97 14.45; Si160 0.92 8.91 18.06; C161 0.87 8.97 19.93; H162 -0.14 9.17 20.30; H163 1.20 8.02 20.37; H164 1.52 9.75 20.33; C165 0.32 10.56 17.40; H166 1.04 11.36 17.61; H167 0.17 10.52 16.32; H168 -0.63 10.85 17.85; C169 -0.18 7.53 17.44; H170 -1.21 7.69 17.76; H171 -0.16 7.48 16.35; H172 0.14 6.56 17.83; C173 4.86 8.75 17.61; C174 4.49 7.54 16.76; C175 3.04 7.29 17.15; N176 2.51 8.62 17.46; C177 3.59 9.60 17.55; H178 5.05 8.45 18.65; H179 5.74 9.29 17.25; H180 4.55 7.80 15.70; H181 5.13 6.68 16.93; H182 2.48 6.81 16.34; H183 2.99 6.62 18.02; H184 3.49 10.25 18.42; H185 3.62 10.24 16.65", "saddle 1": "Si86 1.54 9.78 13.12; N134 2.02 8.95 14.52; H137 3.38 8.68 15.46; H140 1.77 7.98 14.35; Si160 1.74 9.07 16.85; C161 1.85 8.95 18.77; H162 0.95 9.40 19.19; H163 1.88 7.92 19.15; H164 2.69 9.48 19.23; C165 1.51 10.91 16.67; H166 1.86 11.46 17.55; H167 1.98 11.28 15.76; H168 0.43 11.09 16.58; C169 0.40 7.78 16.63; H170 -0.38 7.96 17.39; H171 -0.05 7.75 15.64; H172 0.82 6.80 16.85; C173 5.59 8.45 17.74; C174 5.34 7.13 17.02; C175 3.84 7.13 16.84; N176 3.51 8.55 16.52; C177 4.60 9.42 17.08; H178 5.35 8.35 18.80; H179 6.62 8.81 17.67; H180 5.83 7.13 16.04; H181 5.69 6.26 17.58; H182 3.49 6.50 16.02; H183 3.33 6.85 17.77; H184 4.19 10.14 17.78; H185 5.05 9.97 16.25", "saddle 2": "Si86 1.55 9.79 13.11; N134 2.12 8.92 14.50; H137 4.30 8.73 15.34; H140 1.92 7.95 14.27; Si160 1.90 9.09 16.34; C161 2.06 8.62 18.23; H162 1.20 9.12 18.69; H163 1.92 7.56 18.44; H164 2.95 8.95 18.78; C165 1.89 10.96 16.58; H166 2.61 11.27 17.33; H167 2.08 11.49 15.65; H168 0.90 11.26 16.95; C169 0.17 8.25 16.32; H170 -0.58 8.97 16.66; H171 -0.14 7.89 15.34; H172 0.11 7.41 17.02; C173 6.03 8.60 17.74; C174 5.82 7.24 17.07; C175 4.34 7.26 16.73; N176 4.05 8.66 16.32; C177 4.97 9.53 17.11; H178 5.86 8.53 18.81; H179 7.04 8.99 17.60; H180 6.41 7.15 16.16; H181 6.08 6.41 17.73; H182 4.06 6.59 15.91; H183 3.74 7.02 17.61; H184 4.40 10.05 17.87; H185 5.39 10.28 16.44", "the path's end": "Si86 1.53 9.81 13.04; N134 1.98 8.89 14.42; H137 6.17 6.79 16.01; H140 1.88 7.90 14.16; Si160 1.89 9.08 16.13; C161 2.39 7.43 16.87; H162 2.36 7.45 17.96; H163 1.69 6.66 16.53; H164 3.39 7.12 16.56; C165 3.02 10.44 16.76; H166 4.02 10.37 16.32; H167 2.60 11.42 16.54; H168 3.12 10.37 17.84; C169 0.17 9.50 16.76; H170 -0.27 10.35 16.24; H171 -0.51 8.65 16.66; H172 0.20 9.75 17.83; C173 7.34 8.40 18.03; C174 8.22 7.20 17.66; C175 7.22 6.04 17.58; N176 6.01 6.63 17.00; C177 5.90 7.94 17.65; H178 7.40 8.62 19.10; H179 7.63 9.31 17.51; H180 8.68 7.35 16.68; H181 9.03 7.02 18.38; H182 7.55 5.19 16.99; H183 6.98 5.68 18.59; H184 5.29 7.83 18.56; H185 5.38 8.64 17.00"}, "run_times": ["search for the step's paths with the learned potential PET-MAD and D3(BJ) (185 atoms): 10,281 s on 16 vCPUs (AMD EPYC).", "first guesses at the step's saddles with the learned potential PET-MAD and D3(BJ) (185 atoms): 806 s on 16 vCPUs (AMD EPYC).", "searches for saddles and their ends with a learned potential, and not DFT, 3 runs (185 atoms): 39 to 468 s each on one shared H100.", "turning groups about their bonds, with no energies: 4 s on 4 vCPUs (Intel Xeon).", "relaxations with a learned potential, and not DFT, 2 runs (171 to 185 atoms): 39 to 60 s each on one shared H100.", "checks of the proposed structures with the learned potential PET-MAD and D3(BJ), 2 runs (185 atoms): 121 to 436 s each on 8 vCPUs (AMD EPYC).", "r²SCAN+rVV10 relaxation in our DFT code, with the learned potential PET-MAD choosing the steps, 10 runs (159 to 185 atoms): 34 to 168 s each on 16 vCPUs (AMD EPYC, Intel Xeon).", "r²SCAN+rVV10 single point in our DFT code, with a search for lower electronic states, 15 runs (159 to 185 atoms): 48 to 126 s each on 16 vCPUs (AMD EPYC, Intel Xeon).", "r²SCAN+rVV10 relaxation of a molecule in our DFT code, with the learned potential PET-MAD choosing the steps, 3 runs (14 to 26 atoms): 35 to 63 s each on 8 vCPUs (AMD EPYC).", "r²SCAN+rVV10 single point of a molecule in our DFT code, with a search for lower electronic states, 3 runs (14 to 26 atoms): 39 to 62 s each on 8 vCPUs (AMD EPYC).", "r²SCAN+rVV10 search for saddles and their ends in our DFT code, with the learned potential PET-MAD choosing the steps, 2 runs (185 atoms): 1,129 to 1,580 s each on 16 vCPUs (AMD EPYC).", "search for the lowest product with the learned potential PET-MAD and D3(BJ) (185 atoms): 1,437 s on 16 vCPUs (AMD EPYC).", "rev-vdW-DF2 single point of a molecule in our DFT code, with a search for lower electronic states, 2 runs (14 to 26 atoms): 31 to 38 s each on 8 vCPUs (AMD EPYC).", "RPBE single point of a molecule in our DFT code, with a search for lower electronic states, 2 runs (14 to 26 atoms): 16 to 28 s each on 8 vCPUs (AMD EPYC).", "HSE06-D3(BJ) single point of a molecule in our DFT code, with a search for lower electronic states (26 atoms): 14 s on one H200.", "ωB97M-V single point of a molecule in our DFT code, with a search for lower electronic states (26 atoms): 17 s on one H200.", "HSE06-D3(BJ) single point of a molecule in our DFT code, with a search for lower electronic states (14 atoms): 38 s on 8 vCPUs (AMD EPYC).", "ωB97M-V single point of a molecule in our DFT code, with a search for lower electronic states (14 atoms): 75 s on 8 vCPUs (AMD EPYC).", "rev-vdW-DF2 single point in our DFT code, with a search for lower electronic states (159 atoms): 31 s on 16 vCPUs (AMD EPYC).", "RPBE single point in our DFT code, with a search for lower electronic states (159 atoms): 21 s on 16 vCPUs (AMD EPYC).", "HSE06-D3(BJ) single point in our DFT code, with a search for lower electronic states (159 atoms): 18 s on one H200.", "ωB97M-V single point in our DFT code, with a search for lower electronic states (159 atoms): 23 s on one H200.", "rev-vdW-DF2 single points on 5 structures in our DFT code, with a search for lower electronic states (185 atoms): 278 s on 16 vCPUs (AMD EPYC).", "RPBE single points on 5 structures in our DFT code, with a search for lower electronic states (185 atoms): 185 s on 16 vCPUs (AMD EPYC).", "HSE06-D3(BJ) single points on 5 structures in our DFT code, with a search for lower electronic states (185 atoms): 99 s on one H200.", "ωB97M-V single points on 5 structures in our DFT code, with a search for lower electronic states (185 atoms): 188 s on one H200.", "r²SCAN+rVV10 force constants by finite differences in our DFT code, 6 runs (159 to 185 atoms): 237 to 780 s each on 16 vCPUs (AMD EPYC).", "r²SCAN+rVV10 force constants by finite differences in our DFT code, 2 runs (14 to 26 atoms): 129 to 527 s each on 8 vCPUs (AMD EPYC).", "single points of a molecule or a capped cluster in HSE06-D3(BJ), ωB97M-V, r²SCAN+rVV10, in a triple-zeta basis, in our DFT code, 8 runs (7 to 33 atoms): 5 to 50 s each on 8 vCPUs (AMD EPYC, Intel Xeon).", "CCSD(T) of a molecule or a capped cluster in a triple-zeta basis, with MP2 in a quadruple-zeta one, in our DFT code, 2 runs (7 to 14 atoms): 8 to 75 s each on 8 vCPUs (AMD EPYC, Intel Xeon).", "CCSD(T) of a molecule or a capped cluster in a triple-zeta basis, with MP2 in a quadruple-zeta one, in our DFT code, 2 runs (19 to 26 atoms): 61 to 266 s each on 16 vCPUs (AMD EPYC).", "CCSD(T) of a molecule or a capped cluster in a triple-zeta basis, with MP2 in a quadruple-zeta one, in our DFT code, 4 runs (33 atoms): 282 to 321 s each on 32 vCPUs (AMD EPYC, Intel Xeon)."]}